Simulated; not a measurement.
{"formula": "Na2[B(OH)4]Cl", "space_group": "P4/nmm", "property": "Seebeck coefficient against doping and temperature", "of": {"carriers": "holes"}, "method": {"name": "Boltzmann equation at a constant relaxation time, on HSE06's bands with spin–orbit coupling, as our own script fitted them to its levels and r²SCAN's", "program": "The DFT code and BoltzTraP2 26.3.1", "known_error": "In our only tests with gaps over 1 eV in r²SCAN, on three oxides and TiCoSb, whose gaps reach 2.2 eV, it fell short of all 14 measured coefficients, typically by a third."}, "notes": ["BoltzTraP2 interpolated the bands from 72 k-points that symmetry leaves distinct, and misses further points near the edges by about 1 meV.", "Each mass is that of one parabolic band with as many holes and the same conductivity or Seebeck coefficient.", "The values without an axis are for grains of all orientations side by side.", "While one sign of carrier conducts, the coefficient depends on how the relaxation time changes with energy, and not on its length. The second set of values has scattering in proportion to the density of states, which in doped crystals missed measurements by more, nearly always falling short, and sometimes had the wrong sign.", "Doping only moves the Fermi level in the static crystal's bands, which is crude at 10²¹ per cm³. Phonon drag and polarons are left out, and whether the crystal can be so doped or so heated isn't calculated.", "The remaining notes are on the crystal's structure and ground state.", "The gap in r²SCAN is typically 20 to 30% too narrow, by our tests."], "caution": "Some of these results are doubtful; see the notes after them.", "structure": {"origin_choice": 2, "cell": {"a": 7.222, "c": 4.799}, "sites": [["Na", "4d", 0, 0, 0], ["H", "8i", 0.25, 0.0195, 0.4348], ["B", "2b", 0.75, 0.25, 0.5], ["O", "8i", 0.25, 0.5871, 0.3125], ["Cl", "2c", 0.25, 0.25, 0.7627]], "relaxed_in": "r²SCAN", "starting_structure": "a measured one from the Crystallography Open Database"}, "values": {"net_doping_per_cm3": [1e+18, 1e+19, 1e+20, 1e+21], "seebeck_coefficient_microvolt_per_K": {"300 K": [726, 528, 330, 143], "600 K": [786, 588, 389, 191], "900 K": [810, 612, 413, 213]}, "seebeck_coefficient_with_scattering_by_density_of_states_microvolt_per_K": {"300 K": [686, 488, 294, 125], "600 K": [762, 564, 366, 171], "900 K": [795, 597, 399, 200]}, "seebeck_coefficient_by_axis_microvolt_per_K": {"a": {"300 K": [727, 529, 331, 143], "600 K": [785, 586, 388, 189], "900 K": [808, 609, 411, 210]}, "c": {"300 K": [702, 504, 308, 143], "600 K": [816, 618, 420, 233], "900 K": [854, 656, 458, 260]}}, "conductivity_over_relaxation_time_1e18_per_ohm_m_s": {"300 K": [0.0059, 0.059, 0.59, 5.7], "600 K": [0.0053, 0.053, 0.53, 5.1], "900 K": [0.0045, 0.045, 0.45, 4.2]}, "conductivity_over_relaxation_time_by_axis_1e18_per_ohm_m_s": {"a": {"300 K": [0.0084, 0.084, 0.84, 8.2], "600 K": [0.0076, 0.076, 0.75, 7.2], "900 K": [0.0063, 0.063, 0.63, 6.0]}, "c": {"300 K": [0.00077, 0.0077, 0.075, 0.63], "600 K": [0.0007, 0.007, 0.07, 0.7], "900 K": [0.00072, 0.0072, 0.072, 0.72]}}, "fermi_level_below_the_valence_band_top_eV": {"300 K": [-0.15, -0.09, -0.03, 0.05], "600 K": [-0.36, -0.24, -0.12, 0.01], "900 K": [-0.59, -0.41, -0.23, -0.03]}, "conductivity_mass_in_electron_masses": {"300 K": [4.8, 4.8, 4.8, 4.9], "600 K": [5.3, 5.3, 5.4, 5.6], "900 K": [6.3, 6.3, 6.3, 6.7]}, "seebeck_mass_in_electron_masses": {"300 K": [6.0, 6.0, 6.0, 5.7], "600 K": [4.8, 4.8, 4.8, 4.4], "900 K": [3.9, 3.9, 3.8, 3.6]}, "highest_power_factor_over_relaxation_time_1e10_W_per_m_K2_s": {"300 K": 12, "600 K": 18, "900 K": 19}, "doping_at_that_power_factor_per_cm3": {"300 K": 8e+20, "600 K": 1e+21, "900 K": 1e+21}, "seebeck_coefficient_at_that_power_factor_microvolt_per_K": {"300 K": 157, "600 K": 191, "900 K": 213}, "gap_of_these_bands_eV": 6.69}, "ground_state": {"method": "r²SCAN", "program": "dft", "energy_above_hull_meV_per_atom": 0, "magnetic_order": "none"}, "notes_on_the_results": {"notes": ["The bands are r²SCAN's, corrected by a fit to HSE06's own levels at 38 k-points. Near the edges the fit misses a point that is left out of it by about 2 meV, on average.", "The bands have a gap of 6.69 eV, against a gap of 5.53 eV in r²SCAN with spin–orbit coupling.", "Within 0.3 eV of their top, the valence bands have maxima at Γ (one valley).", "The highest power factor is sought among the dopings of 10¹⁷ to 10²¹ per cm³ that give the coefficient the carriers' own sign, and leave the Fermi level within 0.5 eV of the gap. At 600 and 900 K it is still rising at one of those limits."]}, "run_times": {"this_property": ["r²SCAN+SOC single point with band energies, 4 runs (24 atoms, 48 k-points): from 10 s (bands at 26 k-points) to 20 s (bands at 53 k-points) on 16 vCPUs (AMD EPYC), summing to 50 s.", "Gaussian-process model of a hybrid's correction to the bands, 3 runs: 1 s each on 4 vCPUs (AMD EPYC), summing to 3 s.", "HSE06+SOC single point with band energies, 2 runs (24 atoms, 16 k-points, light settings): 79 s (bands at 13 k-points) and 1.8 min (bands at 18 k-points) on 16 vCPUs (AMD EPYC).", "BoltzTraP2, band interpolation and Boltzmann transport (24 atoms, 12 bands, 72 irreducible k-points): 5 s on 4 vCPUs (AMD EPYC).", "BoltzTraP2, band interpolation and search for valleys (24 atoms, 12 bands, 72 irreducible k-points): 2 s on 4 vCPUs (AMD EPYC).", "Together these used 63 vCPU-minutes."]}}